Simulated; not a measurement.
{"formula": "AcGaF6", "space_group": "R-3m", "property": "relaxed structure and formation energy", "method": {"name": "r²SCAN", "program": "dft", "known_error": "On oxides and halides in our tests, it missed measured formation enthalpies by 0.07 eV per atom and volumes by 1% on average."}, "notes": ["A learned potential took the relaxation's first steps, and DFT finished it. No distortion of lower symmetry was looked for, except any that an order of spins or orbitals brings, so the crystal may be unstable against one.", "The values with spin–orbit coupling rest on a further run, with no atom moved. All the others leave it out.", "The hull is built from a list of measured and predicted phases of these elements, in the same method. Most of those were relaxed by a learned potential and then loosely by DFT, which in a few left the potential's cell as it was.", "The formation energy is relative to α-Ga, fcc Ac and F₂ molecules.", "Actinium has no stable isotope, so this crystal is radioactive.", "The gap of a halide in r²SCAN is typically 25 to 35% too narrow, by our tests."], "structure": {"cell": {"a": 7.144, "c": 6.942}, "sites": [["Ga", "3a", 0, 0, 0], ["Ac", "3b", 0, 0, 0.5], ["F", "18h", 0.1192, 0.8808, 0.1689]], "relaxed_in": "r²SCAN", "before_relaxation": {"source": "a calculated one from the Open Quantum Materials Database", "space_group": "R-3m", "cell": {"a": 7.021, "c": 6.864}, "sites": [["Ga", "3a", 0, 0, 0], ["Ac", "3b", 0, 0, 0.5], ["F", "18h", 0.1209, 0.8791, 0.1718]]}}, "values": {"formation_energy_eV_per_atom": -3.739, "energy_above_hull_meV_per_atom": 1, "cohesive_energy_eV_per_atom": 5.19, "band_gap_eV": 7.17, "gap_is_direct": true, "least_direct_gap_eV": 7.17, "density_g_per_cm3": 6.67, "volume_Å3_per_atom": 12.79, "magnetic_order": "none", "formation_energy_with_spin_orbit_eV_per_atom": -3.735, "band_gap_with_spin_orbit_eV": 7.18, "least_direct_gap_with_spin_orbit_eV": 7.18, "dimensions_of_bonding": 3, "is_polar": false, "nearest_neighbours_Å": {"Ga–F": 1.88, "Ac–F": 2.65}, "neighbours": {"Ga": "6 F at 1.88 Å [GaF₆ octahedron, angles 85 to 95°]", "Ac": "12 F (6 at 2.65 and 6 at 2.73 Å)", "F": "1 Ga at 1.88 Å and 2 Ac at 2.65 and 2.73 Å"}, "shortest_distances_of_other_pairs_Å": {"Ga–Ac": 3.47}, "lowest_mixture_of_other_formulas": [{"formula": "AcF3", "space_group": "P6_3cm", "share_of_atoms": 0.5, "formation_energy_eV_per_atom": -4.577, "structure_is_by_analogy": true}, {"formula": "GaF3", "space_group": "R-3c", "share_of_atoms": 0.5, "formation_energy_eV_per_atom": -2.903, "structure_is_from": "the Materials Project"}], "energy_above_that_mixture_meV_per_atom": 1}, "notes_on_the_results": {"notes": ["Through its 6 F, Ga shares faces with 2 Ac, and corners with 6 Ac. Through its 12 F, Ac shares faces with 2 Ga, edges with 6 Ac, and corners with 6 Ga.", "Another structure of this formula, one from our own calculations in space group R-3, lies 4 meV per atom below the crystal, which counts as a tie, and its volume is about 2% smaller.", "The relaxed crystal is itself among the listed phases, one from OQMD.", "No moments survive from a start with parallel spins.", "The band gap is direct, at Γ."]}, "run_times": {"relaxation_and_ground_state": ["The learned potential PET-MAD, first guess at the structure, which DFT may not use (8 atoms): 9 s on 4 vCPUs (Intel Xeon).", "r²SCAN single point, 3 runs (8 atoms): from 7 s (80 k-points) to 25 s (100 k-points, spin-polarised) on 4 vCPUs (Intel Xeon), summing to 50 s.", "r²SCAN relaxation (8 atoms, 100 k-points, 6 steps): 19 s on 4 vCPUs (Intel Xeon).", "r²SCAN single point with band energies, 2 runs (8 atoms, 100 k-points): 8 s (bands at 3 k-points) and 22 s (bands at 82 k-points) on 4 vCPUs (Intel Xeon).", "r²SCAN+SOC single point with band energies (8 atoms, 80 k-points, bands at 8 k-points): 39 s on 4 vCPUs (Intel Xeon).", "Together these used 9.8 vCPU-minutes."]}}